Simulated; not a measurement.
{"formula": "GaS", "space_group": "P6_3/mmc", "property": "point defect", "of": {"defect": "Se on S's site"}, "method": {"name": "r²SCAN+rVV10 supercell at one k-point, searched from several starting structures in PBEsol, corrected for its size, and set against HSE06's band edges", "program": "VASP 6.6.1, with our DFT code for the band edges and the permittivity, and pydefect 0.10.1 for the correction", "known_error": "This sort of defect wasn't checked systematically, but donors' levels deeper than 0.1 eV were 0.4 eV from measured ones on average, and anion vacancies' 0.6 eV; formation energies were 0.5 eV off for Schottky and Frenkel pairs, nearly all in halides, and a like calculation of neutral oxygen vacancies was 0.8 eV off."}, "notes": ["Charges from +2 to −2 were calculated, in a supercell of 56 atoms whose images lie 9.5 Å apart. There, at one mean-value k-point, away from Γ, VASP relaxed 13 defect structures with PBEsol, and then, with r²SCAN+rVV10, the best at each charge that the defect held. A relaxation stops, often at its first step in the second functional, once it is predicted to gain under 4 meV more in the first or 8 meV in the second, and that gain is counted. One that runs out of steps may have up to 50 meV left. The size correction (after Kumagai and Oba) uses a static permittivity of 5.3 to 9.4 by axis.", "An electron that might trap itself beside it wasn't sought. Only the nearest neighbours are listed, so longer bonds may be left out.", "The remaining notes are on the crystal's structure and ground state.", "The gap in r²SCAN+rVV10 is typically 20 to 30% too narrow, by our tests."], "values": {"host_band_gap_eV": 2.33, "stable_charges": [0], "transition_levels": [], "formation_energy_with_fermi_level_at_valence_band_top_eV": {"0": 0.03}, "formation_energy_with_fermi_level_in_mid_gap_eV": 0.03, "growth_for_these_energies": {"favours_the_defect": "most", "chemical_potentials_from_elements_at_0_K_eV": {"Se": -0.74, "S": -0.94}, "in_equilibrium_with": ["solid GaSe from the Materials Project"]}}, "structure": {"cell": {"a": 3.579, "c": 15.566}, "sites": [["Ga", "4f", "1/3", "2/3", 0.1717], ["S", "4f", "1/3", "2/3", 0.6029]], "relaxed_in": "r²SCAN+rVV10", "starting_structure": "a measured one from the Crystallography Open Database"}, "ground_state": {"method": "r²SCAN+rVV10", "program": "our DFT code", "energy_above_hull_meV_per_atom": 0, "magnetic_order": "none"}, "notes_on_the_results": {"notes": ["Aligned by the mean electrostatic potential, HSE06's valence-band top lies 0.29 eV below r²SCAN+rVV10's, and its conduction-band bottom 0.17 eV above r²SCAN+rVV10's, whose gap is 1.87 eV with the supercell's settings. Unless it is said below, a deep level stays put while those edges move, so its depth changes by that edge's shift.", "The defect is neutral at every Fermi level, with no level in the gap.", "At a charge of 0, it has 3 Ga at 2.43 Å, where S had 3 Ga at 2.33 Å."]}, "run_times": {"this_property": ["Our DFT code, r²SCAN single point, 2 runs (8 atoms): 5 s (98 k-points) and 7 s (363 k-points) on 4 vCPUs (AMD EPYC).", "Our DFT code, r²SCAN single point with band energies, 3 runs (8 atoms): from 6 s (98 k-points, bands at 8 k-points) to 8 s (98 k-points, bands at 53 k-points) on 4 vCPUs (AMD EPYC), summing to 21 s.", "Our DFT code, HSE06 single point with band energies (8 atoms, 98 k-points, bands at 2 k-points): 27 s on 16 vCPUs (AMD EPYC).", "Our DFT code, r²SCAN DFPT Γ-point phonons, permittivity and Born charges with their ground state (8 atoms, 128 k-points, further k-points of its own for the field's response): 23 s on 16 vCPUs (AMD EPYC).", "pydefect, finite-size charge corrections, 11 runs: 2 to 3 s each on 4 vCPUs (AMD EPYC), summing to 23 s.", "Its runs, timed or not, include those on the perfect crystal, and any on an element, but not those behind its hull of competing phases."]}}